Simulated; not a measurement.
{"formula": "Rb4VS4", "space_group": "P4_2/nmc", "property": "magnetic ordering temperature, exchange couplings and magnons", "method": {"name": "r²SCAN+rVV10 fit to collinear orders' energies, with a classical Monte Carlo", "program": "The DFT code and UppASD 6.0.2", "known_error": "On insulators in our tests, it came within a quarter of the measured ordering temperature for 8 of 17, and was mostly too high."}, "notes": ["These values belong to the calculated collinear order, which may well not be the real one, and another order would have others.", "The couplings are from the energies of collinear orders, with the relaxed crystal held. 12 runs were made, in cells of up to 36 atoms. The k-meshes have 24 to 54 points.", "The Curie–Weiss temperature is much rougher than an ordering temperature, and can have the wrong sign where couplings compete.", "A coupling's neighbours are the number of such pairs that an atom of its first site has, on average.", "With the same couplings, quantum spins S would have mean-field and Curie–Weiss temperatures (S + 1)/S times as large as these classical ones.", "The remaining notes are on the crystal's structure and ground state.", "Without a U, the gap in r²SCAN+rVV10 of a compound with moments on an open d shell can be several times too narrow.", "r²SCAN+rVV10 can choose the wrong magnetic order, or give one to a crystal that really has none."], "caution": "Some of these results are doubtful; see the notes after them.", "structure": {"origin_choice": 2, "cell": {"a": 9.09, "c": 6.933}, "sites": [["Rb", "8g", 0.25, 0.0286, 0.6014], ["V", "2a", 0.75, 0.25, 0.75], ["S", "8g", 0.25, 0.5441, 0.0759]], "relaxed_in": "r²SCAN+rVV10", "starting_structure": "a calculated one from the Alexandria database"}, "values": {"curie_temperature_K": 3.1, "mean_field_temperature_K": 4.1, "curie_weiss_temperature_K": 4.1, "model_keeps_the_order": true, "magnon_bandwidth_meV": 4.2, "spin_wave_stiffness_meV_Å2": 18, "exchange_stiffness_pJ_per_m": 0.02, "mean_spins_with_what_they_induce_μB": {"V": 1.0}, "chief_couplings": [{"pair": "V–V", "distance_Å": 7.3, "neighbours": 8, "J_meV": 0.13}]}, "ground_state": {"method": "r²SCAN+rVV10", "program": "dft", "energy_above_hull_meV_per_atom": 0, "magnetic_order": "ferromagnetic", "kind_of_order_is_decided_in_this_method": false}, "notes_on_the_results": {"notes": ["They are fitted to E = −Σ J e·e over pairs of unit vectors, so a positive J favours parallel spins. There are 3 couplings, out to 9.1 Å, which take in those of longer bonds. Of the couplings, 2 are too small to tell from none, and taken as none. The fit misses the energies by 0.02 meV per spin, where those energies span 1.1 meV per spin. So large a misfit could hide weak couplings that matter, so the results are rough.", "All of one atom's couplings add up to: V +1.05 meV.", "In the model this order is stable against every small turn, so no spiral, canting or other order lies lower.", "The magnons are from linear spin-wave theory without anisotropy. Their stiffness is the geometric mean of three principal values that run from 13 to 22 meV Å².", "The remaining notes are on the crystal's structure and ground state.", "The magnetic order is undecided, since the lowest states are too close to rank with confidence.", "The gap depends on the order: in r²SCAN+rVV10 and on the same k-points, another state, with opposed spins and no net moment, has a gap that is 0.08 eV wider."]}, "run_times": {"this_property": ["r²SCAN+rVV10 single point, 12 runs (spin-polarised): from 8 s (18 atoms, 54 k-points) to 52 s (36 atoms, 24 k-points) on 16 vCPUs, summing to 6.4 min.", "UppASD, classical Heisenberg Monte Carlo temperature scan with the model's ground state and spin waves (2 spins and 8 couplings per cell, supercells of some thousands of spins): 22 s on 16 vCPUs (AMD EPYC).", "Together these used 1.8 vCPU-hours."]}}